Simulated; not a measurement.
{"formula": "BiMoO4", "space_group": "Cmcm", "property": "vacancy", "of": {"defect": "O vacancy", "charge": 0}, "method": {"name": "r²SCAN+U (U = 2.7 eV on Mo) supercell, relaxed in a fixed cell", "program": "dft", "known_error": ""}, "notes": ["An element's sites are numbered in the order in which the structure lists them.", "The values leave out spin–orbit coupling.", "The remaining notes are on the crystal's structure and ground state.", "r²SCAN+U can choose the wrong magnetic order, or give one to a crystal that really has none.", "A U can give moments to a compound with one d electron that really has none, as it does the metal SrVO₃, and VO₂, whose ions really pair."], "caution": "The crystal's structure or ground state is in some doubt; see the notes after the results.", "values": {"formation_energy_with_its_atom_put_in_its_element_eV": null, "element_as": null, "change_of_net_moment_muB": null}, "structure": {"cell": {"a": 3.87, "b": 15.139, "c": 5.595}, "sites": [["Bi", "4c", 0, 0.3076, 0.25], ["Mo", "4c", 0, 0.0834, 0.25], ["O", "4a", 0, 0, 0], ["O", "4c", 0, 0.5907, 0.25], ["O", "8f", 0, 0.1877, 0.0149]], "relaxed_in": "r²SCAN+U (U = 2.7 eV on Mo)", "starting_structure": "a calculated one from the Alexandria database"}, "ground_state": {"method": "r²SCAN+U", "program": "dft", "energy_above_hull_meV_per_atom": 42, "magnetic_order": "ferromagnetic", "kind_of_order_is_decided_in_this_method": false}, "notes_on_the_results": {"notes": ["Its energy isn't settled. The crystal itself has a lower form, into which the defect lets it relax. With the atom put back, the supercell of 48 atoms relaxes to 7 meV per atom under the crystal, or 0.32 eV in all. There Mo has moved furthest, by 0.09 Å, and to within 0.1 Å the space group is P1. In a metal, so small a gain may come from the sampling of k-points. It changes the moments of atoms over 5.1 Å away by up to 0.4 μB, so the supercell has left the crystal's magnetic state. In a supercell of 48 atoms that repeats every 9.5 Å, the calculation gave 2.91 eV for the vacancy on O3, against O₂'s fitted energy. The vacancy is set against the supercell relaxed without it, which lies 0.32 eV under the undistorted crystal. The cell's net moment changed by +2.00 μB. A lone vacancy's energy in this crystal may be very different, so nothing here counts as a value. A learned potential (PET-OMat) gave DFT its first guess.", "The remaining notes are on the crystal's structure and ground state.", "The magnetic order is undecided, since the lowest states are too close to rank with confidence.", "The crystal comes out as a metal with its U, which suits insulators: a U favours moments, and an order of charges or orbitals that would open a gap can be missed."]}, "run_times": {"this_property": ["The learned potential PET-OMat, relaxations of a supercell with a vacancy (47 atoms, 3 defect positions): 80 s on 16 vCPUs (Intel Xeon).", "r²SCAN+U relaxation in a fixed cell, 4 runs (24 k-points, spin-polarised): from 2.2 min (47 atoms, 16 steps) to 3.8 min (48 atoms, 16 steps) on 16 vCPUs (AMD EPYC), summing to 13 min.", "r²SCAN+U single point, 7 runs (spin-polarised): from 27 s (12 atoms, 864 k-points) to 8.2 min (47 atoms, 6×6×6 k-mesh) on 16 vCPUs (AMD EPYC), summing to 18 min.", "r²SCAN+U single point (12 atoms, 96 k-points, spin-polarised): 19 s on 4 vCPUs (AMD EPYC).", "Together these used 8.7 vCPU-hours.", "Its runs, timed or not, include those on the perfect crystal, but not any shared ones behind its element's energy."]}}